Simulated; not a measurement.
{"formula": "Zn4Be3Si3O12S", "space_group": "P-43n", "property": "band gap under pressure", "method": {"name": "r²SCAN, from cells of slightly less and more volume with the shape and atoms relaxed, at 0 K", "program": "dft", "known_error": "In our tests of r²SCAN on nine mostly stiff crystals without moments, the gap's dE/d ln V was on average 1.0 eV from the measured one and its dE/dP 7 meV per GPa, though a soft crystal's error per GPa can be many times that."}, "notes": ["The remaining notes are on the crystal's structure and ground state.", "The gap in r²SCAN is typically 20 to 30% too narrow, by our tests."], "values": {"gap_slope_with_pressure_meV_per_GPa": 43.4, "gap_slope_with_log_volume_eV": -5.89, "least_direct_gap_slope_with_log_volume_eV": -5.57, "hydrostatic_bulk_modulus_GPa": 136}, "structure": {"cell": {"a": 8.102}, "sites": [["Zn", "8e", 0.1657, 0.1657, 0.1657], ["Be", "6c", 0.25, 0.5, 0], ["Si", "6d", 0.25, 0, 0.5], ["O", "24i", 0.0941, 0.3622, 0.6378], ["S", "2a", 0, 0, 0]], "relaxed_in": "r²SCAN", "starting_structure": "a calculated one from the Materials Project"}, "ground_state": {"method": "r²SCAN", "program": "dft", "energy_above_hull_meV_per_atom": 0, "band_gap_eV": 4.72, "magnetic_order": "none"}, "notes_on_the_results": {"notes": ["With 2% less and more volume (steps of 0.02 in ln V), and the shape and atoms relaxed, the pressure changes by +2.83 and −2.60 GPa, which is a bulk modulus of 136 GPa.", "The r²SCAN gap changes by +116 meV when squeezed and by −120 meV when stretched, so dE/d ln V is −5.89 eV and dE/dP is 43.4 meV per GPa.", "The least direct gap changes by +111 meV when squeezed and by −112 meV when stretched, so its dE/d ln V is −5.57 eV and its dE/dP is 41.0 meV per GPa."]}, "run_times": {"this_property": ["r²SCAN relaxation in a fixed cell, 3 runs (46 atoms, 5×5×5 k-mesh): from 27 s (3 steps) to 42 s (4 steps) on 16 vCPUs (AMD EPYC), summing to 1.8 min.", "r²SCAN single point with band energies, 3 runs (46 atoms, 3×3×3 k-mesh): from 11 s (bands at 6 k-points) to 18 s (bands at 16 k-points) on 16 vCPUs (AMD EPYC), summing to 43 s.", "Together these used 40 vCPU-minutes."]}}